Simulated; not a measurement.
{"formula": "CdAl4As4Se", "space_group": "R3m", "property": "point defect", "of": {"defect": "O on As's site", "site": ["As", "3a", 0, 0, 0.0512]}, "method": {"name": "HSE06 supercell at one k-point, with the atoms held where r²SCAN left them after a search in PBEsol, and corrected for its size", "program": "VASP 6.6.1, with our DFT code for the band gap and the permittivities, and pydefect 0.10.1 for the correction", "known_error": "Twenty donors' levels were 0.13 eV from measured ones on average, but the eight deeper than 0.1 eV were 0.3 off and the worst 1.2."}, "notes": ["Only the nearest neighbours are listed, so longer bonds may be left out.", "The remaining notes are on the crystal's structure and ground state.", "The gap in r²SCAN is typically 20 to 30% too narrow, by our tests."], "structure": {"cell": {"a": 4.05, "c": 50.354}, "sites": [["Cd", "3a", 0, 0, 0], ["Al", "3a", 0, 0, 0.1964], ["Al", "3a", 0, 0, 0.4], ["Al", "3a", 0, 0, 0.5944], ["Al", "3a", 0, 0, 0.7982], ["As", "3a", 0, 0, 0.0512], ["As", "3a", 0, 0, 0.2455], ["As", "3a", 0, 0, 0.4491], ["As", "3a", 0, 0, 0.8473], ["Se", "3a", 0, 0, 0.642]], "relaxed_in": "r²SCAN", "starting_structure": "a calculated one, made by putting other elements into a structure from the Materials Project or the Crystallography Open Database and relaxing it with the learned potential PET-OMat"}, "values": {"host_band_gap_eV": 2.24, "stable_charges": [1, -1], "transition_levels": [{"charges": "+1/-1", "above_valence_band_eV": 1.28, "below_conduction_band_eV": 0.96}]}, "ground_state": {"method": "r²SCAN", "program": "our DFT code", "energy_above_hull_meV_per_atom": 11, "magnetic_order": "none"}, "notes_on_the_results": {"notes": ["Charges from +1 to −1 were calculated, in a supercell of 70 atoms whose images lie 10.7 Å apart. There, at one mean-value k-point, away from Γ, VASP relaxed 13 defect structures with PBEsol, and then, with r²SCAN, the best at each charge that the defect held. A relaxation stops, often at its first step in the second functional, once it is predicted to gain under 4 meV more in the first or 8 meV in the second, and that gain is counted. One that runs out of steps may have up to 50 meV left. The size correction (after Kumagai and Oba) uses a static permittivity of 10.2 to 10.5 by axis. Of three sites it is on the one that is lowest at a charge of +1, by 0.53 and 0.65 eV in PBEsol. Its other charges were started only there, and on another site its levels may differ. Of the four sites that As has, only three were calculated.", "VASP then ran HSE06 on three of the defect's structures and on the perfect cell, with the atoms held. Those are the states that were stable in r²SCAN or might become so, and the hybrid hasn't tested any other charge. The valence-band top is the perfect cell's highest level, moved by r²SCAN's step from its k-point to the true top, and the gap of 2.2 eV is HSE06's by our DFT code.", "As the Fermi level rises through the gap, the defect's charge goes from +1 to −1. (+1/−1) lies 1.28 eV above the valence-band top and 0.96 eV below the conduction-band bottom. It takes more than one electron at once (negative U), and there the charge 0 lies 0.23 eV higher.", "Counting from the valence-band top, the study from r²SCAN's energies, in the same gap, has (+1/−1) at 1.17 eV.", "At a charge of +1, it has 3 Al at 1.94 Å, where As had 3 Al at 2.46 Å and 1 Cd at 2.58 Å (of which 1 Cd is now 4.13 Å away), and lies 0.6 Å off the site, and one Cd atom has moved 1.0 Å away from the defect's site. At a charge of −1, it has 2 Al at 1.76 Å and 1 Cd at 2.72 Å, where As had 3 Al at 2.46 Å and 1 Cd at 2.58 Å (of which 1 Al is now 3.32 Å away), and lies 1.1 Å off the site, and one Cd atom has moved 1.2 Å towards the defect's site."]}, "run_times": {"this_property": ["Our DFT code, r²SCAN single point (10 atoms, 49 k-points): 10 s on 4 vCPUs (AMD EPYC).", "Our DFT code, HSE06 single point with band energies (10 atoms, 49 k-points, bands at 1 k-point): 46 s on 16 vCPUs (AMD EPYC).", "Our DFT code, r²SCAN single point with band energies (10 atoms, 100 k-points, bands at 4 k-points): 12 s on 4 vCPUs (AMD EPYC).", "Our DFT code, r²SCAN DFPT Γ-point phonons, permittivity and Born charges with their ground state (10 atoms, 100 k-points, 675-point k-mesh for the density and further k-points of its own for the field's response): 54 s on 16 vCPUs (AMD EPYC).", "pydefect, finite-size charge corrections, 14 runs: 2 to 4 s each on 4 vCPUs (AMD EPYC), summing to 36 s.", "Its runs, timed or not, include those on the perfect crystal, and the semilocal search for the defect's structures."]}}